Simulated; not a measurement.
{"formula": "AlN", "crystal": "AlN", "space_group": "P6_3mc", "property": "how much a point defect lowers the lattice thermal conductivity", "of": {"defect": "As between the atoms", "charge": -1, "unpaired_electrons": 0, "masses_amu": {"As": 74.9}, "1e20_per_cm3_as_percent_of_the_atoms": 0.1}, "series": ["Defects between the atoms in AlN, at a charge of −1, as scatterers of heat", "As between the atoms in AlN, at each charge, as a scatterer of heat", "As between the atoms in different crystals, at a charge of −1, as a scatterer of heat"], "method": {"programs": "VASP 6.6.1 for the forces, phono3py 4.13 for three-phonon scattering and the Boltzmann equation, FourPhonon 1.3 for four-phonon scattering, and our own scripts for the sum over the three lowest branches, isotope scattering (by Tamura's formula), relaxations, force constants and T-matrix", "steps": ["The defect's spin and starting structure were taken from a separate search of ours in VASP, among several structures.", "It was relaxed in r²SCAN in supercells of 72 and 192 sites, and from r²SCAN's structure in HSE06 and in PBEsol in 72, each at that method's own lattice constants, in a uniform background charge. Since one k-point can distort a defect in the small supercell, r²SCAN relaxed it there with 3 symmetric ones, and the force that one alone then leaves was taken out of the other two methods' relaxations. Its distances and stretching constants are given for the large supercell in r²SCAN, and for the small one in the other two.", "In each of those, force constants were calculated for the guest and its first neighbours, and for any far-moved or spin-bearing atoms and their neighbours, by moves of ±0.02 Å, with symmetry used for equivalent atoms. In r²SCAN's small supercell that was done for the nearest 20 atoms, out to about the second neighbours, and every method takes the outer ones' part from there. In r²SCAN's large supercell it was also done for 2 atoms at the ends of the bonds beyond those that the strain weakens most, and every method takes their part from there. HSE06 and PBEsol take the change from the small supercell to the large one from r²SCAN. Further out, to about 9 Å, the change in the force constants comes from the defect's strain and the pure crystal's third-order constants.", "Each phonon's rate of scattering is the T-matrix's, which holds to all orders for one defect in an endless crystal (after Mingo and others, 2010). It's averaged over the defect's orientations, multiplied by the concentration, and added to the phonon's other rates. A rate that is given for a frequency is a weighted mean over the phonons within about 12% of it, each scaled to it as the fourth power (or within about 20% and as the square, for the pure crystal's). So near a sharp resonance it can be far from the rate at that very frequency. Mass and bonds interfere, so their separate parts don't add up to the whole. A resonance here is a frequency at which one scattering channel's phase shift rises through an odd multiple of π/2, where that channel scatters as strongly as it can. It may be sharp or very broad, and is counted only if the shift goes on by at least 0.1π before it falls back. The shifts are found with the crystal's spectrum smoothed over about 0.2% of its highest frequency, so a resonance that needs a sharper feature of that spectrum, such as a flat band's edge, isn't counted. In 200 tests on coarser grids of frequencies and wavevectors, 96% gave the same result within 3%. In the others the lowest resonance moved by up to 60%, or was found on only one grid.", "The pure crystal was relaxed in each method, at 0 K and with no thermal expansion. HSE06's was relaxed in r²SCAN with the hybrid's change in the forces and stress added, as found in a supercell of 72 atoms.", "Its harmonic force constants come from moving each atom by ±0.02 Å, in r²SCAN in a supercell of 192 atoms. HSE06's and PBEsol's are those, plus the method's own difference from r²SCAN in 72 atoms. Each supercell has one k-point, away from Γ, and a cutoff of 420 eV. The dipoles' long-range part has VASP's Born charges in PBEsol, and the electronic permittivity in r²SCAN from our DFT code. It's multiplied by 1.01 in HSE06 and 0.92 in PBEsol, as fitted to their distant force constants.", "Its third- and fourth-order constants were fitted to the forces in small, randomly shaken supercells, in r²SCAN and in PBEsol. HSE06 has no fit of its own. It takes r²SCAN's, with the third order multiplied by 0.99, the ratio of the two methods' cubic forces in one shaken supercell.", "The conductivity is the lattice's alone, with three-phonon, four-phonon and natural isotope scattering, and is a mean over directions unless one is named. Relaxation times were summed over a mesh of 10,625 wavevectors, except in the three lowest branches, which our own script summed over 6,000 distinct ones that crowd towards Γ. There the three- and four-phonon rates are interpolated, with the three-phonon ones near Γ calculated on meshes two and four times as fine. For longer waves than were calculated, both are taken to fall as the square of the frequency. What the full solution of the Boltzmann equation adds to the relaxation times' result was taken from a mesh of 2,025 wavevectors, and the tunnelling between branches was added."], "known_error": "This method missed our pass mark against measurements at 300 K. For 11 impurities that give few free carriers, r²SCAN's added thermal resistivity is typically off by a factor of 1.6, either way, where the mark was 1.5. The worst three are off by 2.5 to 3, and the conductivity itself typically by 22%. Of 21 pairs of their samples that differ clearly, 15 are in the right order. A twelfth impurity gave no result. No interstitial is in that check. It's much worse for dopants that give free carriers. For five in Si, 3C-SiC and GaN, the measured added resistivity is typically four times r²SCAN's, and can be far more, probably because the carriers' own scattering is left out. So these values aren't those of a crystal with that many free carriers. The change in the force constants is cut off beyond the nearest atoms, in every method alike. Against r²SCAN's own forces for a frozen sound wave, on ten dopants, that put the bonds' part of the scattering off by about 10% in the middle of the acoustic band, and by a typical factor of 1.5 (2.7 at worst) at the lowest frequencies tested, either way. Against published calculations of 12 defects, r²SCAN's added resistivity is within 40% for nine. For three shallow dopants it's about two to four times smaller than theirs, which we haven't explained."}, "results": {"r²SCAN": {"mean_conductivity_at_300_K_without_free_carriers_W_per_m_K": {"pure": 339, "1e17 per cm³": 334, "1e18 per cm³": 307, "1e19 per cm³": 207, "1e20 per cm³": 71.6, "1e21 per cm³": 16.7}, "defects_per_cm3_that_lower_it_by": {"a tenth": 1.1e+18, "half": 1.8e+19}, "with_1e20_defects_per_cm3": {"fall_at_300_K_percent": 79, "added_thermal_resistivity_at_300_K_m_K_per_kW": 11, "conductivity_at_300_K_with_part_of_the_scattering_W_per_m_K": {"the change of the bonds alone, as if the guest had no mass": 82.3}, "other_conductivities_W_per_m_K": {"across c, at 300 K": {"pure": 347, "with_defects": 69.3}, "along c, at 300 K": {"pure": 324, "with_defects": 76.0}, "at 200 K": {"pure": 724, "with_defects": 82.7}, "at 400 K": {"pure": 219, "with_defects": 63.3}, "at 600 K": {"pure": 129, "with_defects": 51.2}, "with boundaries that limit free paths to 20 nm, at 300 K": {"pure": 36.8, "with_defects": 23.5}, "with boundaries that limit free paths to 100 nm, at 300 K": {"pure": 103, "with_defects": 40.7}, "with boundaries that limit free paths to 1000 nm, at 300 K": {"pure": 227, "with_defects": 53.3}}, "below_which_half_of_the_heat_is_carried_by_relaxation_times_at_300_K": {"frequency_THz": {"pure": 5.4}, "free_path_nm": {"pure": 280}}, "mean_scattering_rates_of_phonons_at_300_K_per_ns": {"2 THz": {"in_the_pure_crystal": 3.2}, "3 THz": {"in_the_pure_crystal": 7.0}, "4 THz": {"by_the_defects": 250, "by_their_bonds_alone": 59, "in_the_pure_crystal": 13}, "6 THz": {"by_their_bonds_alone": 210, "in_the_pure_crystal": 32}, "8 THz": {"in_the_pure_crystal": 63}, "12 THz": {"by_the_defects": 210}}}, "lowest_resonance": {"frequency_THz": 1.9}, "the_guest's_neighbours": [{"to": "1 N", "distance_Å": 1.87, "stretching_constant_eV_per_Å2": 20.0}, {"to": "1 Al", "distance_Å": 2.21, "stretching_constant_eV_per_Å2": 16.0}, {"to": "1 Al", "distance_Å": 2.22, "stretching_constant_eV_per_Å2": 14.2}, {"to": "2 Al", "distance_Å": 2.46, "stretching_constant_eV_per_Å2": 4.1}], "principal_stiffnesses_against_moving_that_atom_alone_eV_per_Å2": {"As": [6.9, 27.4, 33.6]}}, "HSE06": {"mean_conductivity_at_300_K_without_free_carriers_W_per_m_K": {"pure": 334, "1e17 per cm³": 330, "1e18 per cm³": 303, "1e19 per cm³": 206, "1e20 per cm³": 74.3, "1e21 per cm³": 18.5}, "defects_per_cm3_that_lower_it_by": {"a tenth": 1.1e+18, "half": 1.9e+19}, "with_1e20_defects_per_cm3": {"fall_at_300_K_percent": 78, "added_thermal_resistivity_at_300_K_m_K_per_kW": 10, "conductivity_at_300_K_with_part_of_the_scattering_W_per_m_K": {"the change of the bonds alone, as if the guest had no mass": 85.6}, "other_conductivities_W_per_m_K": {"across c, at 300 K": {"pure": 342, "with_defects": 72.0}, "along c, at 300 K": {"pure": 320, "with_defects": 78.7}, "at 200 K": {"pure": 712, "with_defects": 88.1}, "at 400 K": {"pure": 216, "with_defects": 64.9}, "at 600 K": {"pure": 127, "with_defects": 51.9}, "with boundaries that limit free paths to 20 nm, at 300 K": {"pure": 36.8, "with_defects": 23.5}, "with boundaries that limit free paths to 100 nm, at 300 K": {"pure": 102, "with_defects": 40.6}, "with boundaries that limit free paths to 1000 nm, at 300 K": {"pure": 224, "with_defects": 53.5}}, "below_which_half_of_the_heat_is_carried_by_relaxation_times_at_300_K": {"frequency_THz": {"pure": 5.3}, "free_path_nm": {"pure": 280}}, "mean_scattering_rates_of_phonons_at_300_K_per_ns": {"2 THz": {"in_the_pure_crystal": 3.3}, "3 THz": {"in_the_pure_crystal": 7.1}, "4 THz": {"by_the_defects": 230, "by_their_bonds_alone": 84, "in_the_pure_crystal": 14}, "6 THz": {"by_their_bonds_alone": 210, "in_the_pure_crystal": 32}, "8 THz": {"by_the_defects": 200, "by_their_bonds_alone": 200, "in_the_pure_crystal": 65}, "12 THz": {"by_the_defects": 200}}}, "lowest_resonance": {"frequency_THz": 2.1}, "the_guest's_neighbours": [{"to": "1 N", "distance_Å": 1.87, "stretching_constant_eV_per_Å2": 20.0}, {"to": "1 Al", "distance_Å": 2.21, "stretching_constant_eV_per_Å2": 16.1}, {"to": "1 Al", "distance_Å": 2.23, "stretching_constant_eV_per_Å2": 13.8}], "principal_stiffnesses_against_moving_that_atom_alone_eV_per_Å2": {"As": [6.5, 27.4, 34.4]}}, "PBEsol": {"mean_conductivity_at_300_K_without_free_carriers_W_per_m_K": {"pure": 308, "1e17 per cm³": 304, "1e18 per cm³": 281, "1e19 per cm³": 191, "1e20 per cm³": 67.0, "1e21 per cm³": 16.0}, "defects_per_cm3_that_lower_it_by": {"a tenth": 1.2e+18, "half": 1.9e+19}, "with_1e20_defects_per_cm3": {"fall_at_300_K_percent": 78, "added_thermal_resistivity_at_300_K_m_K_per_kW": 12, "conductivity_at_300_K_with_part_of_the_scattering_W_per_m_K": {"the change of the bonds alone, as if the guest had no mass": 75.8}, "other_conductivities_W_per_m_K": {"across c, at 300 K": {"pure": 314, "with_defects": 64.9}, "along c, at 300 K": {"pure": 297, "with_defects": 71.3}, "at 200 K": {"pure": 644, "with_defects": 77.4}, "at 400 K": {"pure": 201, "with_defects": 59.2}, "at 600 K": {"pure": 118, "with_defects": 47.6}, "with boundaries that limit free paths to 20 nm, at 300 K": {"pure": 35.5, "with_defects": 22.6}, "with boundaries that limit free paths to 100 nm, at 300 K": {"pure": 97.6, "with_defects": 38.7}, "with boundaries that limit free paths to 1000 nm, at 300 K": {"pure": 211, "with_defects": 50.4}}, "below_which_half_of_the_heat_is_carried_by_relaxation_times_at_300_K": {"frequency_THz": {"pure": 5.2}, "free_path_nm": {"pure": 260}}, "mean_scattering_rates_of_phonons_at_300_K_per_ns": {"2 THz": {"in_the_pure_crystal": 3.7}, "3 THz": {"in_the_pure_crystal": 7.8}, "4 THz": {"by_the_defects": 180, "by_their_bonds_alone": 78}, "6 THz": {"in_the_pure_crystal": 36}, "8 THz": {"by_the_defects": 210, "by_their_bonds_alone": 200, "in_the_pure_crystal": 70}, "12 THz": {"by_the_defects": 200, "in_the_pure_crystal": 180}}}, "lowest_resonance": {"frequency_THz": 1.9}, "the_guest's_neighbours": [{"to": "1 N", "distance_Å": 1.9, "stretching_constant_eV_per_Å2": 17.3}, {"to": "1 Al", "distance_Å": 2.22, "stretching_constant_eV_per_Å2": 15.0}, {"to": "1 Al", "distance_Å": 2.24, "stretching_constant_eV_per_Å2": 13.1}], "principal_stiffnesses_against_moving_that_atom_alone_eV_per_Å2": {"As": [5.8, 24.5, 31.8]}}}, "structure": {"host": {"cell_in_Å": {"r²SCAN": {"a": 3.105, "c": 4.976}, "HSE06": {"a": 3.104, "c": 4.975}, "PBEsol": {"a": 3.113, "c": 4.982}}, "sites_in_r²SCAN": [["Al", "2b", 0.3333, 0.6667, 0.0017], ["N", "2b", 0.3333, 0.6667, 0.3833]], "starting_structure": "a measured one from the Crystallography Open Database"}, "the_guest's_place_in_r²SCAN_as_fractions_of_the_cell": [0.755, 0.377, 0.809], "nearby_atoms_in_r²SCAN_in_Å_from_the_guest_with_x_along_a_and_y_in_the_plane_of_a_and_b": [["As", 0.0, 0.0, 0.0], ["N", -1.04, -0.6, 1.43], ["Al", 1.67, 0.97, 1.07], ["Al", -0.27, -0.16, -2.2], ["Al", -1.99, 0.89, 1.14], ["Al", -0.23, -2.17, 1.14], ["N", 1.39, 0.8, -2.26], ["N", 3.04, -0.1, 0.37], ["N", 1.44, 2.69, 0.37], ["N", -1.87, 0.82, -2.32], ["N", -0.23, -2.03, -2.32], ["N", -1.79, 2.62, 0.39], ["N", 1.37, -2.86, 0.39], ["Al", -0.32, -0.19, 3.22], ["Al", 2.89, -0.11, -1.54], ["Al", 1.35, 2.56, -1.54], ["N", 1.36, 0.79, 2.89]]}, "notes": {"on all the methods": ["These values are for this defect alone, spread at random, with no clusters or precipitates. The higher concentrations may be far more than the crystal can dissolve.", "A charged defect comes with free carriers or with other defects that balance its charge, and their own scattering is left out, as is any heat that carriers conduct. For a shallow dopant, the free carriers can scatter more than the dopant does.", "The charge's pull on the ions is included only within the supercell. In 16 tests in r²SCAN, carrying it on to 11 Å by Coulomb's law typically raised the added resistivity by about 10% (from −4 to +21%), so it's probably a little low here, unless other charges screen that pull. The rates at the lowest frequencies typically rose by half, and at most nearly threefold, while some others fell. In 56 more tests it moved the lowest resonance by over 10% in about a tenth, and at most by a factor of two.", "Spin–orbit coupling is left out.", "In r²SCAN, the added resistivity at 1e20 per cm³ changes by 2.4% without the finest mesh of wavevectors, by relaxation times, and by 10% if the second neighbours' own force constants come from the strain alone.", "The pure crystal's own force constants and scattering rates were calculated once beforehand, in 203 core-hours, which the runs below leave out.", "VASP prints its BRMIX warning once in a charged cell's first, rough run, since that starts from neutral atoms' density. That one is harmless."], "on r²SCAN": ["An atom beside the defect is held so loosely that it would move by 0.16 Å (root mean square) along its softest direction at 300 K, against 0.05 Å in the pure crystal. Harmonic force constants describe that poorly, so these values are rough."], "on PBEsol": ["An atom beside the defect is held so loosely that it would move by 0.17 Å (root mean square) along its softest direction at 300 K, against 0.06 Å in the pure crystal. Harmonic force constants describe that poorly, so these values are rough."]}, "run_times": ["r²SCAN relaxation in VASP, 3 runs (73 to 193 atoms): 259 to 1,504 s each on 32 vCPUs (AMD EPYC, Intel Xeon).", "r²SCAN relaxation in VASP (73 atoms): 58 s on 16 vCPUs (AMD EPYC).", "r²SCAN force constants in VASP, 2 runs (73 atoms): 544 to 2,478 s each on 16 vCPUs (AMD EPYC).", "the change in the force constants, and the supercell's stability, 5 runs: 1 to 3 s each on 4 vCPUs (AMD EPYC, Intel Xeon).", "r²SCAN force constants in VASP, 6 runs (193 atoms): 873 to 2,177 s each on 32 vCPUs (AMD EPYC, Intel Xeon).", "the change in the force constants, matched between the supercells, 3 runs: 2 to 3 s each on 4 vCPUs (Intel Xeon).", "the T-matrix, and the Boltzmann equation in phono3py, 3 runs: 239 to 277 s each on 16 vCPUs (AMD EPYC, Intel Xeon).", "the scattering's phase shifts, for any resonances, 3 runs: 73 to 88 s each on 16 vCPUs (AMD EPYC, Intel Xeon).", "HSE06 relaxation in VASP (73 atoms): 537 s on 16 vCPUs (AMD EPYC).", "HSE06 force constants in VASP, 3 runs (73 atoms): 492 to 2,895 s each on 16 vCPUs (AMD EPYC, Intel Xeon).", "PBEsol relaxation in VASP (73 atoms): 173 s on 16 vCPUs (AMD EPYC).", "PBEsol force constants in VASP (73 atoms): 838 s on 16 vCPUs (Intel Xeon)."]}